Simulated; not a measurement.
{"formula": "C14H18Cl2N2Pd", "space_group": "P-1", "property": "refractive index and optical absorption", "method": {"name": "r²SCAN+rVV10 by independent particles, moved to HSE06's gap, without excitons, local fields, phonons or spin–orbit coupling", "program": "dft", "known_error": "In our tests on three crystals of molecules or rare-gas atoms the refractive index was 6 to 9% too high, partly because their relaxed cells are denser than the measured ones."}, "notes": ["If this gap lies between the filled and the empty d levels of Pd, excitations within that shell can absorb light far below it.", "The onsets rest on HSE06's gap, which is too narrow in such crystals, and leave out excitons, which lower a real edge and so take back much of that error, or reverse it. In our two tests, that gap lay 0.3 and 0.4 eV above the measured edge of absorption.", "Coordinates of k are in the reciprocal axes of the conventional cell.", "The remaining notes are on the crystal's structure and ground state.", "In a crystal of molecules, the gap in r²SCAN+rVV10 was typically 35 to 45% narrower than by G₀W₀ in our tests."], "caution": "Some of these results are doubtful; see the notes after them.", "structure": {"cell": {"a": 7.731, "b": 7.497, "c": 7.791, "alpha": 115.05, "beta": 113.49, "gamma": 94.83}, "sites": [["N", "2i", 0.2747, 0.1101, 0.2592], ["H", "2i", 0.0415, 0.235, 0.4568], ["H", "2i", 0.0711, 0.3825, 0.3383], ["H", "2i", 0.2049, 0.4918, 0.6232], ["H", "2i", 0.1951, 0.6509, 0.2653], ["H", "2i", 0.2519, 0.7127, 0.9971], ["H", "2i", 0.2778, 0.9584, 0.6173], ["H", "2i", 0.2926, 0.8698, 0.8924], ["H", "2i", 0.4643, 0.5076, 0.2256], ["H", "2i", 0.4908, 0.7923, 0.0273], ["Pd", "1a", 0, 0, 0], ["C", "2i", 0.1487, 0.3507, 0.4687], ["C", "2i", 0.3143, 0.2716, 0.45], ["C", "2i", 0.3447, 0.7182, 0.3994], ["C", "2i", 0.3608, 0.8396, 0.0258], ["C", "2i", 0.3894, 0.8877, 0.5945], ["C", "2i", 0.4177, 0.0271, 0.2358], ["C", "2i", 0.4949, 0.6396, 0.3766], ["Cl", "2i", 0.1111, 0.2012, 0.8825]], "relaxed_in": "r²SCAN+rVV10", "starting_structure": "a measured one from the Crystallography Open Database"}, "values": {"refractive_index_at_long_wavelengths": 1.78, "electronic_permittivity": 3.15, "refractive_index_at_589_nm": 1.81, "refractive_index_at_589_nm_by_polarisation": {"at 27° from b": 1.69, "at 47° from a": 1.84, "at 48° from a": 1.9}, "birefringence_at_long_wavelengths": 0.193, "birefringence_at_589_nm": 0.209, "abbe_number": 29, "onset_of_direct_absorption_at_1_per_μm_eV": 4.49, "onset_above_band_gap_eV": 0.39, "onset_of_direct_absorption_at_10_per_μm_eV": 5.27, "direct_absorption_at_589_nm_per_μm": 0, "efficiency_of_an_ideal_solar_cell_0.5_μm_thick_by_direct_absorption_percent": 0.0}, "ground_state": {"method": "r²SCAN+rVV10", "program": "dft", "energy_above_hull_meV_per_atom": 148, "magnetic_order": "none"}, "notes_on_the_results": {"notes": ["Every transition is moved up by 1.42 eV, which makes the least direct gap 4.17 eV, as in HSE06. The band gap in HSE06 is 4.10 eV, and without phonons nothing is absorbed between the two.", "The transition across r²SCAN+rVV10's least direct gap, at the zone-boundary point k = (0.5, 0, 0), is forbidden or nearly so: its Kane energy 2|p|²/m is under 0.01 eV. The first transition at that point whose mean Kane energy is 1 eV or more lies 1.76 eV higher.", "Direct absorption that is under 1 per μm, but can still matter in a thick piece, begins at the least direct gap of 4.17 eV.", "Some polarisation reaches 1 per μm at 4.20 eV, but from 4.57 to 4.81 eV none does, and only at 5.38 eV do they all. The first polarisation lies nearly perpendicular to the bc plane and the last at 38° from c, 76° apart. In between, the strongest absorption falls back to 0.01 per μm, at 4.64 eV.", "Up to 11 eV, the mean ε₂, smoothed by 0.1 eV, has peaks of 4.9 at 6.0 eV, 6.6 at 6.6 eV, 1.4 at 7.4 eV and 1.7 at 8.8 eV.", "A weaker band lies below the main absorption, and the onset at 1 per μm may be either's.", "The remaining notes are on the crystal's structure and ground state.", "Its volume ends 9% smaller and its cell's b ends 7% shorter than in the measured structure from which it began. The calculation leaves out thermal and zero-point expansion."]}, "run_times": {"this_property": ["HSE06 single point with band energies (37 atoms, 3×3×3 k-mesh, bands at 7 k-points): 26 s on 16 vCPUs (AMD EPYC).", "r²SCAN+rVV10 single point with independent-particle optics (37 atoms, 4×4×4 k-mesh, 151 bands, k·p interpolation between the k-points): 37 s on 16 vCPUs (AMD EPYC).", "r²SCAN+rVV10 single point with independent-particle optics (37 atoms, 4×4×4 k-mesh, 1 k-point for the optics, 57 empty bands): 22 s on 16 vCPUs (AMD EPYC).", "Together these used 23 vCPU-minutes."]}}